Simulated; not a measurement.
{"formula": "CeAgVO5", "space_group": "C2/c", "property": "orbital make-up of the electronic states", "method": {"name": "r²SCAN, with Löwdin's projections of the states", "program": "our DFT code", "known_error": "In our tests on 61 crystals, our DFT code and VASP agreed within 0.05 eV on a centre and 1 point on a share nine times in ten, but another choice of orbitals often changes a share by 10 to 60% of itself, and typically moves a centre by 0.1 eV, or by 0.3 for an early metal's d and 0.7 for a metal's p."}, "notes": ["Our DFT code projects the states on free atoms' orbitals, made orthogonal by Löwdin's method, and our own script averages over energy, so counts and shares are approximate.", "A shell's centre is the mean energy of the middle 80% of its filled states, over all its element's atoms, and its marks are the means around their 10% and 90% points. Its count includes its share of the bonds, so a formally empty shell has one too.", "What a shell has below the lowest energy that is counted, as in the 2s bands of N, O and F, is left out, so its count can be short.", "Energies are from the valence-band top, and states are counted down to −12 eV. A shell may have gaps between its marks, so its centre is a mean and needn't be a level. Weight in a distant band can pull a mark far out, and the centre too.", "The shares of the highest filled and the lowest empty state are means over any states that are degenerate with them. Those within 0.3 eV can differ, since a flatter band nearby can outweigh that state.", "The rest of the states lies in shells that aren't named, such as most elements' outer s, or in no orbital, as between the atoms. Most metals' empty p shells aren't projected on, so their neighbours' counts and shares take in part of that weight.", "The d shell of Ce is wide enough to take in part of the neighbours' states, so its weight in the filled states can be too high.", "These states are calculated without spin–orbit coupling, which would split Ce 4f.", "The remaining notes are on the crystal's structure and ground state.", "r²SCAN puts Cu's and Ag's filled d levels too high, so such a compound's gap is typically 0.8 to 1.5 eV too narrow, and can close."], "values": {"filled_shells": {"Ag 4d": {"electrons_per_atom": 9.8, "centre_eV": -1.44, "lower_mark_eV": -3.2, "upper_mark_eV": -0.2}, "Ce 5d": {"electrons_per_atom": 1.3, "centre_eV": -3.36, "lower_mark_eV": -4.4, "upper_mark_eV": -1.3}, "Ce 4f": {"electrons_per_atom": 0.9, "centre_eV": -1.7, "lower_mark_eV": -3.3, "upper_mark_eV": -0.3}, "V 3d": {"electrons_per_atom": 2.9, "centre_eV": -3.78, "lower_mark_eV": -4.4, "upper_mark_eV": -2.6}, "O 2p": {"electrons_per_atom": 4.7, "centre_eV": -2.66, "lower_mark_eV": -4.2, "upper_mark_eV": -0.8}}, "shares_within_0.3_eV_of_the_valence_band_top_percent": {"Ag 4d": 50, "O 2p": 40, "Ce 4f": 3, "Ce 5d": 2, "V 3d": 1, "the rest": 3}, "shares_within_0.3_eV_of_the_conduction_band_bottom_percent": {"Ce 4f": 95, "V 3d": 2, "O 2p": 2}, "shares_of_the_highest_filled_state_percent": {"O 2p": 47, "Ag 4d": 45, "Ce 4f": 2, "Ce 5d": 1, "V 3d": 1, "the rest": 4}, "shares_of_the_lowest_empty_state_percent": {"Ce 4f": 100}}, "structure": {"cell": {"a": 8.134, "b": 9.016, "c": 8.131, "beta": 116.92}, "sites": [["Ag", "4e", 0, 0.3184, 0.25], ["Ce", "4a", 0, 0, 0], ["V", "4e", 0, 0.6475, 0.25], ["O", "4e", 0, 0.0777, 0.25], ["O", "8f", 0.0398, 0.2435, 0.601], ["O", "8f", 0.1876, 0.4654, 0.871]], "relaxed_in": "r²SCAN", "starting_structure": "a calculated one from the Alexandria database"}, "ground_state": {"method": "r²SCAN", "program": "our DFT code", "energy_above_hull_meV_per_atom": 61, "magnetic_order": "none"}, "run_times": {"this_property": ["Our DFT code, r²SCAN single point with density of states (16 atoms, 100 k-points, 800-point k-mesh for the density of states): 88 s on 16 vCPUs (Intel Xeon)."]}}